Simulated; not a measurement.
{"formula": "Li3PdPu2Se6", "space_group": "C2/m", "property": "electric field gradients and quadrupole couplings", "method": {"name": "r²SCAN", "program": "dft", "known_error": "In our tests on 74 crystals, none a known magnet or with a U, 83 quadrupole couplings lay typically 10% from the measured ones, but small ones can be far off, and in four salts with nearly degenerate d orbitals Fe's Mössbauer splittings were mostly 1.6 to 3 times too large."}, "notes": ["The gradients are for atoms at rest. Vzz is the tensor's principal value of largest size. A coupling is the size of eQVzz/h, for the isotope's tabulated quadrupole moment Q (Stone, IAEA, INDC(NDS)-0833, 2021). A site's number counts its element's sites in the structure's order.", "Spin–orbit coupling is left out, which can move the gradients at and beside Pu. In our tests it moved some heavy elements' by next to nothing, and Bi's in Bi₂Se₃ by over half.", "The gradients are those of the magnetic state, whose order, uneven filling of the orbitals or slight distortion can give a site a gradient or an asymmetry that the structure's symmetry forbids. Where it makes a site's atoms differ, the largest is given. An NQR line leaves out the hyperfine field of that order, which would split it.", "The remaining notes are on the crystal's structure and ground state.", "A partly filled 5f shell has several states in r²SCAN, and a calculation can end in one that is up to 0.1 eV per atom above the lowest, with another gap and another ranking of the magnetic orders.", "r²SCAN puts the filled 5f levels of plutonium too high and the empty ones too low, which can close a gap.", "r²SCAN can give a metal moments that are too large, or that the real one lacks, and can choose the wrong order."], "caution": "Some of these results are doubtful; see the notes after them.", "structure": {"cell": {"a": 6.98, "b": 11.943, "c": 6.825, "beta": 109.34}, "sites": [["Li", "2a", 0, 0, 0], ["Li", "4g", 0, 0.3441, 0], ["Pd", "2d", 0, 0.5, 0.5], ["Pu", "4h", 0, 0.1713, 0.5], ["Se", "4i", 0.2791, 0, 0.7311], ["Se", "8j", 0.2445, 0.3449, 0.7599]], "relaxed_in": "r²SCAN", "starting_structure": "a calculated one from the Alexandria database"}, "values": {"sites": {"Li1": {"Vzz_1e21_V_per_m2": 0.14, "asymmetry": 0.08, "Vzz_axis": "at 90° to its shortest bond (to Se)", "isotope": "7Li", "quadrupole_coupling_size_MHz": 0.135, "highest_NQR_line_MHz": 0.068}, "Li2": {"Vzz_1e21_V_per_m2": -0.05, "asymmetry": 0.1, "Vzz_axis": "towards a neighbouring Se", "isotope": "7Li", "quadrupole_coupling_size_MHz": 0.047, "highest_NQR_line_MHz": 0.024}, "Pd": {"Vzz_1e21_V_per_m2": null}, "Pu": {"Vzz_1e21_V_per_m2": null}, "Se1": {"Vzz_1e21_V_per_m2": 25.8, "asymmetry": 0.02}, "Se2": {"Vzz_1e21_V_per_m2": 20.7, "asymmetry": 0.22}}}, "ground_state": {"method": "r²SCAN", "program": "dft", "energy_above_hull_meV_per_atom": 75, "magnetic_order": "antiferromagnetic"}, "notes_on_the_results": {"notes": ["In 10²¹ V/m², Vzz comes out as +6.86 (asymmetry 0.06) at Pd. That isn't given as a value, since it's what is left of large parts that cancel, on which our codes have disagreed.", "In 10²¹ V/m², Vzz comes out as +9.06 (asymmetry 0.25) at Pu. That isn't given as a value, since the f shell may be partly filled, and this calculation can't be relied on for which of its orbitals are filled.", "At Se1 and Se2, a coarser mesh of k-points may change the gradient by up to a quarter, or by 0.04 × 10²¹ V/m² where it is small.", "The remaining notes are on the crystal's structure and ground state.", "The ground state's moments on plutonium are the spins alone, without the orbital moments that spin–orbit coupling brings. The real moments on plutonium, and their order, may be quite different, or they may vanish.", "The ground state's bands, in r²SCAN, touch or overlap only slightly, and that functional can close a real gap.", "Spin–orbit coupling takes the ground state's density of states at the Fermi level from 0.13 to 0.33 per eV per atom."]}, "run_times": {"this_property": ["r²SCAN single point with electric field gradients, 2 runs (24 atoms, spin-polarised): 9.8 min (405 k-points) and 15 min (196 k-points) on 16 vCPUs (Intel Xeon)."]}}